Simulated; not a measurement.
{"formula": "ScAl3N4", "space_group": "Cm", "property": "band gap under pressure", "method": {"name": "r²SCAN, from cells of slightly less and more volume with the shape and atoms relaxed, at 0 K", "program": "dft", "known_error": "In our tests of r²SCAN on nine mostly stiff crystals without moments, the gap's dE/d ln V was on average 1.0 eV from the measured one and its dE/dP 7 meV per GPa, though a soft crystal's error per GPa can be many times that."}, "notes": ["The remaining notes are on the crystal's structure and ground state.", "The gap in r²SCAN is typically 20 to 30% too narrow, by our tests."], "values": {"gap_slope_with_pressure_meV_per_GPa": 28.5, "gap_slope_with_log_volume_eV": -5.29, "least_direct_gap_slope_with_log_volume_eV": -6.04, "hydrostatic_bulk_modulus_GPa": 186}, "structure": {"cell": {"a": 11.564, "b": 3.205, "c": 5.596, "beta": 118.94}, "sites": [["Sc", "2a", 0, 0, 0], ["Al", "2a", 0.2402, 0, 0.8994], ["Al", "2a", 0.4946, 0, 0.4882], ["Al", "2a", 0.7479, 0, 0.4151], ["N", "2a", 0.052, 0, 0.6956], ["N", "2a", 0.3007, 0, 0.2941], ["N", "2a", 0.5628, 0, 0.2479], ["N", "2a", 0.7946, 0, 0.7943]], "relaxed_in": "r²SCAN", "starting_structure": "an ordered model of a disordered alloy, made by putting other elements into a structure from the Materials Project or the Crystallography Open Database and relaxing it with the learned potential PET-OMat"}, "ground_state": {"method": "r²SCAN", "program": "dft", "energy_above_hull_meV_per_atom": 157, "band_gap_eV": 4.26, "magnetic_order": "none"}, "notes_on_the_results": {"notes": ["With 2% less and more volume (steps of 0.02 in ln V), and the shape and atoms relaxed, the pressure changes by +3.84 and −3.58 GPa, which is a bulk modulus of 186 GPa. Each 1% of volume changes a by 0.40%, b by 0.29% and c by 0.25%, and the angles too.", "The r²SCAN gap changes by +103 meV when squeezed and by −108 meV when stretched, so dE/d ln V is −5.29 eV and dE/dP is 28.5 meV per GPa.", "The least direct gap changes by +119 meV when squeezed and by −123 meV when stretched, so its dE/d ln V is −6.04 eV and its dE/dP is 32.5 meV per GPa."]}, "run_times": {"this_property": ["r²SCAN relaxation in a fixed cell, 9 runs (8 atoms, 480 k-points): from 7 s (1 step) to 15 s (4 steps) on 16 vCPUs (AMD EPYC), summing to 95 s.", "r²SCAN single point with band energies, 3 runs (8 atoms, 96 k-points): from 8 s (bands at 102 k-points) to 9 s (bands at 87 k-points) on 4 vCPUs (AMD EPYC), summing to 25 s.", "Together these used 27 vCPU-minutes."]}}